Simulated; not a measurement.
{"material": "amorphous SiO₂/largely crystalline HfO₂ with an oxide layer of 75% Ta and 25% Zr", "family": "dipole layers between amorphous silica and largely crystalline hafnia", "design": {"dopant": "Zr", "codopant": "Ta", "share": 75}, "added_cations_1e14_per_cm2": {"Ta": 5.44, "Zr": 1.81}, "method": "Learned potentials made this structure. NEP89 quenched the two films, and PET-MAD relaxed them, and then, with every mass set to 25 u, melted the middle of the stack at 5000 K, held it at 3200 K for 4.5 ps, cooled it to 1400 K in 9 ps and then to 100 K, and relaxed it. r²SCAN at 500 eV (PAW, Γ point, dipole correction) then relaxed it for up to 12 steps, towards 0.12 eV/Å. Atoms tagged 0 stayed where the potentials put them, and those tagged 2 moved as one body. The undoped stacks' and crystalline oxides' values were calculated beforehand in the DFT code, with the same PAW files. A threshold shift is the vacuum step of a blank, which is the same stack with a layer of HfO₂, less this stack's.", "check_against_measurements": "This method missed its check: for six elements, differences between mean shifts were 0.32 V off, where 0.25 was allowed and predicting no change gives 0.44. That supports a large change's direction, and not its size. The other quantities are unchecked. No measured shift was compared for Zr.", "limits": "There is no silicon channel, gate metal or fixed charge, and the layer was put at the interface by hand. The potentials have no explicit long-range electrostatics. PET-MAD's energies favour large dipoles more than r²SCAN's do, so it probably exaggerates differences between layers. The slab's free faces can set its gap. The melt's height is fixed by an assumed volume for each oxide, which the added thickness mostly repeats.", "note": "This is one small glass. Its step scatters from glass to glass by 0.6 to 1.2 V, depending on the layer, so only the mean of many is a prediction. A state's shares are as the DFT code divides it among the atoms, and another division would give other shares.", "zero_of_the_shifts": "The blank only adds HfO₂ to HfO₂, which should shift nothing, yet its vacuum step lies 0.26 ± 0.05 V from that of the stack with no layer, for an unknown cause. So the zero of these shifts is unsure by about that much, and those from the blank were mostly more negative than the measured ones. This layer's mean shift is negative from the blank and positive from the stack with no layer, so the calculation doesn't show which way it moves a threshold.", "threshold_shift_of_all_cells_V": {"mean": -0.092, "standard_error": 0.071, "cells": 126, "mean_from_the_stack_with_no_layer": 0.18}, "r2SCAN": {"vacuum_step_hafnia_less_silica_eV": -2.229, "slab_gap_eV": 3.867, "highest_filled_state_shares": {"Si": 0.02, "O": 0.96, "Hf": 0.0, "Ta": 0.0, "Zr": 0.01}, "lowest_empty_state_shares": {"Si": 0.0, "O": 0.38, "Hf": 0.22, "Ta": 0.4, "Zr": 0.0}, "threshold_shift_V": 0.613, "largest_force_left_eV_per_angstrom": 0.102, "dopants": {"Ta": {"effective_coordination_number": 4.92, "oxygen_bond_angstrom": 1.931, "share_of_its_oxygens_on_Si": 0.12, "share_of_its_oxygens_on_Hf": 0.58}, "Zr": {"effective_coordination_number": 4.7, "oxygen_bond_angstrom": 2.05, "share_of_its_oxygens_on_Si": 0.6, "share_of_its_oxygens_on_Hf": 0.1}}, "Si_O_Si_bridges": 42, "oxygens_on_one_Si": 12, "O_O_bonds": 0}, "structure_from_the_learned_potentials": {"cell_angstrom": [10.5, 10.5, 30.0], "elements": "Si O Si O O O O O O Si O O O O Si Si O Si O Si O O O O Si O Si Si O O Si O O Si Si Si O O O Si O Si O O O Si Si Si Si O O O O O O O O O O O Si Si O O Si O O Si O O O O Hf O O O O O O O O O O O Hf Hf Hf O Hf O O O O O Hf Hf O O Hf O Hf O O O Hf O O O O Hf Hf O O Hf O O O O Hf Hf O O Hf Hf O O Hf O O Hf O O O Hf Hf O O O Hf O Hf O Hf O O O O O Ta O Ta O O O Ta Ta O O O O Zr O Ta O Zr O O O O Ta O", "tags": "111010101100101011100001100001100000100110101101111001101110001000011100111121222112111212221112212122221211222122212111211211122111122112212222111111111111111111111111111", "positions_angstrom": [[5.211, 9.441, 11.578], [0.043, 0.962, 10.464], [2.469, 8.797, 11.708], [9.895, 1.526, 6.347], [3.693, 2.083, 12.862], [2.95, 8.216, 5.624], [3.972, 8.771, 12.415], [3.954, 6.67, 9.049], [0.708, 2.759, 12.905], [1.192, 3.908, 11.815], [7.539, 0.433, 5.578], [5.524, 9.154, 5.55], [1.526, 7.48, 11.889], [8.316, 4.594, 7.99], [8.049, 9.078, 11.544], [4.426, 3.384, 8.872], [8.904, 6.514, 18.547], [7.231, 4.432, 9.166], [1.689, 2.95, 10.557], [0.412, 2.685, 6.89], [1.203, 8.597, 7.536], [1.874, 0.763, 8.514], [1.94, 2.366, 6.473], [7.06, 5.779, 10.048], [7.338, 6.134, 11.591], [10.326, 4.081, 6.325], [7.068, 9.426, 6.02], [8.041, 10.284, 8.619], [0.317, 2.795, 8.518], [5.371, 8.591, 10.203], [9.933, 6.705, 17.219], [9.375, 7.399, 7.57], [2.1, 6.208, 7.119], [9.219, 7.242, 5.952], [4.06, 9.236, 6.279], [2.875, 1.327, 7.324], [9.538, 5.643, 16.072], [3.12, 4.274, 8.544], [8.546, 5.795, 5.627], [7.613, 3.219, 11.826], [6.61, 9.252, 12.395], [1.636, 7.568, 6.346], [8.286, 7.456, 11.528], [5.764, 4.244, 8.519], [7.678, 3.238, 10.203], [4.8, 2.035, 11.72], [8.265, 1.59, 6.455], [4.094, 8.261, 9.274], [0.657, 6.657, 10.779], [4.516, 2.94, 10.414], [7.745, 9.897, 10.149], [0.289, 7.352, 5.42], [3.415, 0.221, 6.28], [0.153, 5.215, 11.476], [2.817, 8.865, 10.099], [9.588, 9.929, 8.284], [7.885, 4.76, 12.301], [4.991, 0.497, 11.242], [8.628, 2.165, 12.588], [7.849, 1.303, 8.034], [10.303, 8.498, 8.333], [2.657, 5.803, 8.593], [1.514, 5.953, 9.637], [7.112, 9.356, 7.652], [8.732, 4.411, 6.446], [4.313, 8.902, 7.83], [8.168, 8.371, 5.418], [1.035, 1.815, 9.554], [1.746, 10.086, 12.315], [10.404, 7.845, 9.868], [4.19, 2.051, 7.97], [7.878, 3.098, 5.954], [4.031, 10.073, 19.296], [4.402, 4.786, 17.226], [9.79, 9.039, 19.508], [7.493, 8.578, 20.356], [0.676, 4.364, 24.581], [4.134, 3.396, 20.757], [4.178, 4.364, 24.581], [0.677, 9.613, 24.581], [9.429, 1.955, 22.572], [2.589, 4.063, 18.838], [3.329, 6.606, 18.647], [7.677, 9.612, 24.58], [8.86, 9.422, 15.546], [7.547, 4.74, 19.236], [5.847, 7.482, 20.426], [4.179, 9.613, 24.581], [2.352, 2.434, 20.479], [5.928, 9.93, 22.761], [5.926, 1.957, 22.572], [9.429, 9.93, 22.76], [7.394, 3.324, 15.035], [5.08, 8.301, 15.437], [9.434, 2.392, 20.427], [2.427, 8.462, 24.152], [4.174, 7.172, 24.519], [1.905, 4.03, 15.822], [9.428, 3.213, 24.154], [5.817, 3.458, 19.074], [4.178, 5.798, 23.051], [7.68, 4.363, 24.582], [7.68, 7.171, 24.522], [4.179, 1.923, 24.528], [9.316, 7.339, 20.416], [2.427, 4.682, 22.763], [4.208, 8.616, 20.763], [5.296, 8.46, 18.507], [9.428, 4.677, 22.759], [5.928, 3.212, 24.155], [9.428, 8.462, 24.152], [7.722, 0.86, 20.897], [0.678, 7.171, 24.525], [4.179, 0.551, 23.056], [2.422, 7.208, 22.568], [2.441, 1.073, 18.94], [0.678, 1.922, 24.527], [7.951, 8.074, 14.457], [8.848, 3.908, 16.616], [2.51, 7.299, 20.44], [2.43, 1.96, 22.573], [4.148, 0.857, 20.926], [7.875, 10.15, 19.115], [2.428, 3.214, 24.156], [0.679, 0.796, 20.911], [2.043, 9.016, 19.609], [0.712, 10.442, 19.168], [5.929, 4.68, 22.763], [5.929, 7.206, 22.569], [5.936, 2.017, 20.503], [7.729, 6.065, 20.901], [4.145, 5.981, 20.924], [7.67, 3.36, 20.717], [7.679, 0.548, 23.054], [0.677, 5.8, 23.052], [0.829, 6.11, 17.82], [6.081, 6.572, 12.543], [7.678, 1.921, 24.523], [0.679, 0.55, 23.055], [3.241, 9.491, 17.335], [7.68, 5.797, 23.052], [9.431, 7.205, 22.57], [5.928, 8.463, 24.151], [2.429, 9.934, 22.764], [10.082, 8.182, 16.604], [5.901, 5.988, 19.093], [7.343, 0.349, 14.934], [9.89, 0.34, 14.445], [4.365, 4.728, 19.316], [7.941, 9.718, 17.243], [8.397, 1.729, 14.507], [9.202, 3.7, 18.616], [0.66, 6.529, 20.798], [4.597, 2.636, 15.516], [5.61, 4.118, 15.754], [4.115, 7.954, 17.034], [4.507, 4.895, 14.416], [0.635, 3.355, 20.66], [7.058, 4.386, 17.251], [9.509, 2.197, 15.972], [3.082, 3.522, 14.087], [9.468, 1.022, 18.882], [2.358, 5.22, 17.129], [6.181, 2.657, 12.339], [0.158, 0.719, 12.426], [6.558, 5.968, 15.348], [2.457, 4.603, 12.544], [2.902, 6.751, 16.134], [5.907, 0.522, 19.077], [6.275, 7.349, 14.274], [9.277, 9.751, 12.248]]}, "structure_after_r2SCAN": {"cell_angstrom": [10.5, 10.5, 30.0], "elements": "Si O Si O O O O O O Si O O O O Si Si O Si O Si O O O O Si O Si Si O O Si O O Si Si Si O O O Si O Si O O O Si Si Si Si O O O O O O O O O O O Si Si O O Si O O Si O O O O Hf O O O O O O O O O O O Hf Hf Hf O Hf O O O O O Hf Hf O O Hf O Hf O O O Hf O O O O Hf Hf O O Hf O O O O Hf Hf O O Hf Hf O O Hf O O Hf O O O Hf Hf O O O Hf O Hf O Hf O O O O O Ta O Ta O O O Ta Ta O O O O Zr O Ta O Zr O O O O Ta O", "tags": "111010101100101011100001100001100000100110101101111001101110001000011100111121222112111212221112212122221211222122212111211211122111122112212222111111111111111111111111111", "positions_angstrom": [[5.164, 9.539, 11.544], [0.052, 0.986, 10.506], [2.452, 8.823, 11.722], [9.895, 1.526, 6.347], [3.745, 2.224, 12.953], [2.95, 8.216, 5.624], [3.967, 8.838, 12.428], [3.954, 6.67, 9.049], [0.795, 2.837, 12.943], [1.217, 3.957, 11.79], [7.539, 0.433, 5.578], [5.524, 9.154, 5.55], [1.534, 7.493, 11.901], [8.316, 4.594, 7.99], [8.034, 9.213, 11.585], [4.426, 3.384, 8.872], [8.814, 7.143, 18.52], [7.216, 4.524, 9.15], [1.686, 2.958, 10.557], [0.412, 2.685, 6.89], [1.203, 8.597, 7.536], [1.874, 0.763, 8.514], [1.94, 2.366, 6.473], [7.044, 5.904, 10.0], [7.256, 6.303, 11.554], [10.326, 4.081, 6.325], [7.068, 9.426, 6.02], [8.041, 10.284, 8.619], [0.317, 2.795, 8.518], [5.357, 8.665, 10.195], [9.846, 7.244, 17.19], [9.375, 7.399, 7.57], [2.1, 6.208, 7.119], [9.219, 7.242, 5.952], [4.06, 9.236, 6.279], [2.875, 1.327, 7.324], [9.361, 6.213, 16.045], [3.12, 4.274, 8.544], [8.546, 5.795, 5.627], [7.592, 3.387, 11.804], [6.557, 9.388, 12.397], [1.636, 7.568, 6.346], [8.257, 7.596, 11.539], [5.764, 4.244, 8.519], [7.678, 3.358, 10.199], [4.795, 2.135, 11.758], [8.265, 1.59, 6.455], [4.086, 8.265, 9.272], [0.668, 6.672, 10.78], [4.498, 2.998, 10.431], [7.754, 9.981, 10.172], [0.289, 7.352, 5.42], [3.415, 0.221, 6.28], [0.143, 5.24, 11.48], [2.816, 8.879, 10.116], [9.588, 9.929, 8.284], [7.779, 4.933, 12.282], [4.919, 0.59, 11.257], [8.698, 2.46, 12.585], [7.849, 1.303, 8.034], [10.303, 8.498, 8.333], [2.657, 5.803, 8.593], [1.525, 5.956, 9.65], [7.112, 9.356, 7.652], [8.732, 4.411, 6.446], [4.313, 8.902, 7.83], [8.168, 8.371, 5.418], [1.034, 1.818, 9.554], [1.708, 10.101, 12.343], [10.411, 7.856, 9.876], [4.19, 2.051, 7.97], [7.878, 3.098, 5.954], [3.881, 10.768, 19.174], [4.277, 5.39, 17.15], [9.644, 9.762, 19.522], [7.322, 9.28, 20.282], [0.507, 5.134, 24.509], [3.976, 4.122, 20.723], [4.008, 5.134, 24.509], [0.508, 10.383, 24.51], [9.26, 2.724, 22.5], [2.472, 4.699, 18.76], [3.186, 7.264, 18.558], [7.508, 10.382, 24.509], [8.717, 9.822, 15.508], [7.41, 5.427, 19.158], [5.683, 8.175, 20.327], [4.009, 10.382, 24.509], [2.205, 3.142, 20.379], [5.759, 10.7, 22.69], [5.757, 2.726, 22.5], [9.259, 10.699, 22.689], [7.288, 3.694, 15.064], [5.006, 8.772, 15.361], [9.286, 3.093, 20.346], [2.257, 9.232, 24.08], [4.005, 7.942, 24.447], [1.817, 4.555, 15.719], [9.259, 3.983, 24.082], [5.663, 4.142, 19.022], [4.009, 6.567, 22.979], [7.51, 5.133, 24.51], [7.511, 7.941, 24.45], [4.01, 2.692, 24.456], [9.15, 8.051, 20.359], [2.258, 5.451, 22.691], [4.04, 9.33, 20.66], [5.143, 9.122, 18.427], [9.259, 5.447, 22.687], [5.759, 3.982, 24.083], [9.259, 9.231, 24.081], [7.566, 1.579, 20.834], [0.508, 7.941, 24.454], [4.01, 1.32, 22.984], [2.253, 7.978, 22.496], [2.285, 1.758, 18.844], [0.509, 2.692, 24.455], [7.812, 8.412, 14.495], [8.737, 4.452, 16.559], [2.351, 8.011, 20.34], [2.26, 2.73, 22.502], [3.978, 1.575, 20.828], [7.722, 10.832, 19.041], [2.258, 3.984, 24.084], [0.522, 1.516, 20.826], [1.881, 9.703, 19.476], [0.55, 11.148, 19.082], [5.76, 5.45, 22.692], [5.759, 7.975, 22.498], [5.78, 2.717, 20.432], [7.547, 6.788, 20.831], [3.99, 6.706, 20.847], [7.526, 4.08, 20.655], [7.51, 1.317, 22.982], [0.508, 6.569, 22.98], [0.725, 6.595, 17.747], [6.004, 6.792, 12.467], [7.508, 2.691, 24.452], [0.51, 1.32, 22.983], [3.141, 10.144, 17.193], [7.511, 6.566, 22.98], [9.262, 7.975, 22.498], [5.758, 9.232, 24.08], [2.26, 10.703, 22.692], [10.042, 8.722, 16.596], [5.761, 6.666, 19.0], [7.337, 0.823, 14.942], [9.866, 0.709, 14.514], [4.214, 5.417, 19.255], [7.862, 10.188, 17.24], [8.438, 2.18, 14.506], [9.061, 4.345, 18.557], [0.503, 7.263, 20.747], [4.464, 3.02, 15.706], [5.501, 4.519, 15.748], [3.981, 8.573, 16.945], [4.416, 5.098, 14.306], [0.487, 4.062, 20.584], [6.94, 4.965, 17.191], [9.588, 2.829, 15.861], [3.015, 3.689, 14.108], [9.296, 1.711, 18.788], [2.271, 5.787, 16.976], [6.214, 2.717, 12.326], [0.169, 0.816, 12.473], [6.342, 6.364, 15.208], [2.488, 4.685, 12.468], [2.762, 7.357, 16.034], [5.763, 1.212, 19.002], [6.125, 7.766, 14.144], [9.193, 9.917, 12.39]]}, "run_times": ["melt and quench of 2 cells with the learned potential PET-MAD, 64 runs (171 atoms): 2,105 to 7,622 s each on 4 vCPUs (AMD EPYC, Intel Xeon).", "r²SCAN relaxation, 127 runs (171 atoms): 131 to 678 s each on 16 vCPUs (AMD EPYC, Intel Xeon).", "HSE06 single point, 4 runs (171 atoms): 549 to 724 s each on 16 vCPUs (AMD EPYC)."]}